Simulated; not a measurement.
{"film": "fluorosilicate glass (SiOF) with 7% F", "gas": "HCl", "bond": "Si–F", "reaction": "Si–F + HCl → Si–Cl + HF", "method": "Plane-wave PAW DFT in VASP 6.6.1, at Γ, in fixed periodic cells with one molecule and no spin. The learned potential PET-MAD, with D3(BJ), proposed paths from each bond's roomiest sides, chose the bonds that DFT repeats, and chose the optimiser's steps. r²SCAN+rVV10 converged every minimum and saddle on its own forces at 400 eV, and relaxed down both sides of each saddle. Vibrations, and the energies that an outcome or a doubt quotes, are also at those settings. The other energies are single points at those structures, at 600 eV and with harder PAW datasets for most non-metals, in r²SCAN+rVV10, r²SCAN, rev-vdW-DF2 and PBE0-D3(BJ), of which the last three may prefer other structures. The top and the products were also tried as a triplet and with opposed spins, in r²SCAN+rVV10.", "cells": "The film is modelled by 5 periodic cells, with no surface, which were chosen from 12 for a low energy and a wide gap. Each was built from chosen groups, with no dangling bond, by Wooten, Winer and Weaire's bond switching on our own rough springs, at a chosen 2.1 g/cm³, so its chemistry is assumed, and a deposited film has more defects. The learned potential PET-MAD-S 1.6 then relaxed each, with or without a brief anneal, and kept whichever of 50 or more local disturbances lowered it, and r²SCAN+rVV10 relaxed it to zero stress. This record uses 5 of them, with their atoms relaxed again in VASP.", "atoms_in_a_cell": {"Si": 36, "F": 8, "O": 68}, "check_against_measurements": "These reactions missed our check against the literature, which is thin, and covers only H₂O and H₂ at Si–O, Ge–O, Si–Si and Si–N. With zero-point energies, r²SCAN+rVV10's lowest energies of reaction were 0.5 to 1.6 eV under four measured enthalpies, in silica, a sodium silicate and amorphous silicon, with one sign right. That mean error of 1.1 eV, or 530% of their size, misses both our first mark of 35% and the looser 0.3 eV that replaced it. Looking afterwards, we found each measured value between our lowest and typical ones, so these quickly made cells' most strained bonds are probably weaker than those that such measurements see. Only two of three measured orders were right, as H₂ came out harder to free from silicon than from its nitride. Two barriers met their mark of 25% on average, which says little: H₂'s release from silicon was 36% too high, and SiO₂'s typical barrier for H₂O matched a value that a model only extrapolates from the growth of cracks.", "known_errors": "In 14 such reactions of small molecules, all four functionals put the top too low against CCSD(T), by 0.16 to 0.23 eV on average (12 to 18%). So their agreement doesn't bound the error, and a rate may be 10³ to 10⁴ times too high at 25 °C, though tunnelling would raise the true one. Their energies of reaction were 0.03 to 0.05 eV off (4 to 8%). At 26 bonds in films, none of them a sulphide or selenide, our second DFT code agreed in r²SCAN+rVV10 to about 0.01 eV (1 to 2%). So did a 2×2×2 mesh, but for In₂O₃ and silicon's Si–Si, where it was 0.05 to 0.08 eV higher (3 to 13%). The search can miss the molecule's lowest pose near a bond, which leaves a barrier too low. The rest is by the learned potential. In a cell twice as wide, tops moved by 0.05 eV on average (3%) and products by 0.08 eV (13%), mostly down. The choice of random bonds leaves a typical value unsure by about 0.2 eV (11% of a top, and 27% of an energy of reaction), and a lowest value depends on these cells' few most strained bonds. In eight cases of silicon's compounds with no metal, a search with twice the effort moved no lowest or median top or energy of reaction by over 0.07 eV (7% of their mean size).", "definitions": "The molecule H–Y splits across one of the film's bonds M–X, to give M–Y and X–H. Here M is Si, X is F, and Y is the molecule's Cl. Energies over the free gas include the strain of making room in a cell of fixed volume, which a surface would spare, and which can outweigh the bonds' own energies in a dense film or for a large molecule. The molecule reacts alone, inside the film. A second molecule, a surface, a charge or a radical can lower the barrier greatly. Other reactions, as where H goes to an atom that isn't bonded to M, weren't searched, and may be easier or end lower. These products too may lie lower once they have moved further apart. The top is the path's highest saddle, and the barrier counts from the lowest minimum found before it, which is usually the intact molecule near the bond or bound to M. Its way through the film to that minimum isn't included, and may be the slower step. The potential also proposed other forms of the molecule and of the products near the path's two ends, and the ways between those and the path weren't followed. The energy of reaction is that of the products' lowest form found, with the molecule that leaves taken to the gas. Where the film relaxed lower once the gas was taken away, energies count from that. Rates are for one bond, by harmonic transition-state theory, with no tunnelling or back reaction. Only the molecule, M, X and X's own H vibrate, none more softly than 60 cm⁻¹. A prefactor goes with the barrier as given, and so holds the zero-point term. The rate at 1 bar is the rate once there times the chance that a molecule is there, in equilibrium with an ideal gas, and free energies have each gas at 1 bar. The film needn't last at these temperatures.", "search": "The cells have 40 such bonds. The potential searched 40 at random. At the random ones it found a saddle at 40. Those counts aren't DFT's.", "summary_eV": {"the lowest top over the free gas": {"r²SCAN+rVV10": 1.38, "r²SCAN": 1.67, "rev-vdW-DF2": 1.34, "PBE0-D3(BJ)": 1.51}, "the barrier at the bond with the lowest top": {"r²SCAN+rVV10": 1.65, "r²SCAN": 1.65, "rev-vdW-DF2": 1.54, "PBE0-D3(BJ)": 1.7}, "the lowest energy of reaction": {"r²SCAN+rVV10": 0.46, "r²SCAN": 0.56, "rev-vdW-DF2": 0.37, "PBE0-D3(BJ)": 0.35}, "a typical top over the free gas": {"r²SCAN+rVV10": 1.55, "r²SCAN": 1.83, "rev-vdW-DF2": 1.51, "PBE0-D3(BJ)": 1.65, "note": "It's over 3 bonds."}, "a typical barrier": {"r²SCAN+rVV10": 1.92, "r²SCAN": 1.96, "rev-vdW-DF2": 1.83, "PBE0-D3(BJ)": 1.99, "note": "It's over 3 bonds."}, "a typical energy of reaction": {"r²SCAN+rVV10": 0.63, "r²SCAN": 0.76, "rev-vdW-DF2": 0.58, "PBE0-D3(BJ)": 0.52, "note": "It's over 3 bonds."}}, "methods_agree_on": {"the sign of the lowest energy of reaction": true, "the sign of a typical energy of reaction": true, "the order of the bonds' tops": true, "the order of their energies of reaction": true}, "bonds": [{"cell": 1, "atoms_M_and_X": [12, 44], "chosen_for": "a low top", "outcome": "The path has one saddle.", "over_the_free_gas_and_the_bare_film_eV": {"before the top": {"r²SCAN+rVV10": -0.27, "r²SCAN": 0.02, "rev-vdW-DF2": -0.2, "PBE0-D3(BJ)": -0.19}, "top": {"r²SCAN+rVV10": 1.38, "r²SCAN": 1.67, "rev-vdW-DF2": 1.34, "PBE0-D3(BJ)": 1.51}, "products": {"r²SCAN+rVV10": 0.54, "r²SCAN": 0.67, "rev-vdW-DF2": 0.48, "PBE0-D3(BJ)": 0.44}}, "barrier_eV": {"r²SCAN+rVV10": 1.65, "r²SCAN": 1.65, "rev-vdW-DF2": 1.54, "PBE0-D3(BJ)": 1.7}, "r²SCAN+rVV10": {"zero-point_energies_to_add_eV": {"before the top": 0.05, "top": 0.0, "products": 0.04}, "top's_imaginary_wavenumber_with_the_rest_of_the_film_held_per_cm": 427, "bare_film": {"M's_neighbours_Å": "F 1.58, O 1.60, O 1.61, O 1.61", "X's_neighbours_Å": "Si 1.58", "distances_Å": {"M–X": 1.58}, "Bader_charges": {"M": 3.28, "X": -0.85}, "gap_at_Γ_eV": {"r²SCAN+rVV10": 6.45, "PBE0-D3(BJ)": 8.47}}, "before the top": {"distances_Å": {"M–X": 1.6, "M–Y": 4.69, "Y–H": 1.29, "X–H": 1.95}, "Bader_charges": {"M": 3.28, "X": -0.85, "Y": -0.34, "H": 0.36}, "Y's_neighbours_Å": "H 1.29", "gap_at_Γ_eV": {"r²SCAN+rVV10": 6.14, "PBE0-D3(BJ)": 7.97}}, "top": {"distances_Å": {"M–X": 1.84, "M–Y": 2.42, "Y–H": 1.5, "X–H": 1.19}, "Bader_charges": {"M": 3.21, "X": -0.79, "Y": -0.59, "H": 0.58}, "gap_at_Γ_eV": {"r²SCAN+rVV10": 6.4, "PBE0-D3(BJ)": 8.41}}, "products": {"distances_Å": {"M–Y": 2.02}, "Bader_charges": {"M": 3.2, "Y": -0.76}, "Y's_neighbours_Å": "Si 2.02", "gap_at_Γ_eV": {"r²SCAN+rVV10": 6.45, "PBE0-D3(BJ)": 8.32}}, "atoms_about_M_at_the_top_Å": "Si(M) 0.00 0.00 0.00; O 1.18 -0.78 0.77; O 0.50 0.71 -1.37; O -0.37 1.31 0.90; F(X) -0.42 -1.46 -1.04; H(H) -1.44 -1.61 -0.44; Cl(Y) -2.15 -0.88 0.67; Si 0.75 2.23 -1.84; O -2.99 -2.20 -2.18; O -2.50 -4.13 -0.57", "rates": {"25 °C": {"log10_prefactor_per_s": 13.1, "log10_rate_once_there_per_s": -14.9, "log10_rate_at_1_bar_per_s": -17.9, "its_range_over_the_methods": [-22.8, -17.2], "free_energy_of_reaction_eV": 0.59}, "400 °C": {"log10_prefactor_per_s": 12.4, "log10_rate_once_there_per_s": 0.1, "log10_rate_at_1_bar_per_s": -5.0, "its_range_over_the_methods": [-7.2, -4.7], "free_energy_of_reaction_eV": 0.6}, "900 °C": {"log10_prefactor_per_s": 12.2, "log10_rate_once_there_per_s": 5.1, "log10_rate_at_1_bar_per_s": -0.5, "its_range_over_the_methods": [-1.7, -0.3], "free_energy_of_reaction_eV": 0.61}}}}, {"cell": 2, "atoms_M_and_X": [26, 39], "chosen_for": "being typical", "outcome": "The path has one saddle.", "over_the_free_gas_and_the_bare_film_eV": {"before the top": {"r²SCAN+rVV10": -0.27, "r²SCAN": 0.0, "rev-vdW-DF2": -0.19, "PBE0-D3(BJ)": -0.2}, "top": {"r²SCAN+rVV10": 1.55, "r²SCAN": 1.83, "rev-vdW-DF2": 1.5, "PBE0-D3(BJ)": 1.65}, "products": {"r²SCAN+rVV10": 0.6, "r²SCAN": 0.72, "rev-vdW-DF2": 0.58, "PBE0-D3(BJ)": 0.49}}, "barrier_eV": {"r²SCAN+rVV10": 1.82, "r²SCAN": 1.83, "rev-vdW-DF2": 1.69, "PBE0-D3(BJ)": 1.85}, "r²SCAN+rVV10": {"zero-point_energies_to_add_eV": {"before the top": 0.05, "top": 0.0, "products": 0.04}, "top's_imaginary_wavenumber_with_the_rest_of_the_film_held_per_cm": 443, "bare_film": {"M's_neighbours_Å": "F 1.58, O 1.60, O 1.60, O 1.63", "X's_neighbours_Å": "Si 1.58", "distances_Å": {"M–X": 1.58}, "Bader_charges": {"M": 3.27, "X": -0.84}, "gap_at_Γ_eV": {"r²SCAN+rVV10": 6.42, "PBE0-D3(BJ)": 8.45}}, "before the top": {"distances_Å": {"M–X": 1.59, "M–Y": 4.12, "Y–H": 1.29, "X–H": 1.77}, "Bader_charges": {"M": 3.27, "X": -0.84, "Y": -0.36, "H": 0.37}, "Y's_neighbours_Å": "H 1.29", "gap_at_Γ_eV": {"r²SCAN+rVV10": 5.96, "PBE0-D3(BJ)": 7.78}}, "top": {"distances_Å": {"M–X": 1.82, "M–Y": 2.4, "Y–H": 1.5, "X–H": 1.21}, "Bader_charges": {"M": 3.22, "X": -0.78, "Y": -0.57, "H": 0.58}, "gap_at_Γ_eV": {"r²SCAN+rVV10": 6.22, "PBE0-D3(BJ)": 8.15}}, "products": {"distances_Å": {"M–Y": 2.01}, "Bader_charges": {"M": 3.2, "Y": -0.74}, "Y's_neighbours_Å": "Si 2.01", "gap_at_Γ_eV": {"r²SCAN+rVV10": 6.34, "PBE0-D3(BJ)": 8.2}}, "atoms_about_M_at_the_top_Å": "Si(M) 0.00 0.00 0.00; O 1.15 -0.81 -0.79; O 0.80 0.86 1.12; O -0.95 -0.96 0.93; F(X) -1.16 -0.21 -1.39; H(H) -1.11 0.97 -1.63; Cl(Y) -0.43 2.14 -1.00; Si -2.49 -0.69 1.34; Si 2.13 -2.02 -0.38; O -2.85 0.68 0.58; F -0.38 -0.78 -3.95; O -1.90 2.08 -4.08", "rates": {"25 °C": {"log10_prefactor_per_s": 12.9, "log10_rate_once_there_per_s": -17.9, "log10_rate_at_1_bar_per_s": -20.9, "its_range_over_the_methods": [-25.7, -20.0], "free_energy_of_reaction_eV": 0.66}, "400 °C": {"log10_prefactor_per_s": 12.2, "log10_rate_once_there_per_s": -1.4, "log10_rate_at_1_bar_per_s": -6.4, "its_range_over_the_methods": [-8.5, -6.0], "free_energy_of_reaction_eV": 0.66}, "900 °C": {"log10_prefactor_per_s": 12.0, "log10_rate_once_there_per_s": 4.2, "log10_rate_at_1_bar_per_s": -1.3, "its_range_over_the_methods": [-2.5, -1.0], "free_energy_of_reaction_eV": 0.67}}}}, {"cell": 2, "atoms_M_and_X": [29, 42], "chosen_for": "being typical", "outcome": "The path has one saddle.", "over_the_free_gas_and_the_bare_film_eV": {"before the top": {"r²SCAN+rVV10": -0.42, "r²SCAN": -0.16, "rev-vdW-DF2": -0.37, "PBE0-D3(BJ)": -0.37}, "top": {"r²SCAN+rVV10": 1.52, "r²SCAN": 1.81, "rev-vdW-DF2": 1.5, "PBE0-D3(BJ)": 1.64}, "products": {"r²SCAN+rVV10": 0.64, "r²SCAN": 0.77, "rev-vdW-DF2": 0.57, "PBE0-D3(BJ)": 0.54}}, "barrier_eV": {"r²SCAN+rVV10": 1.94, "r²SCAN": 1.97, "rev-vdW-DF2": 1.87, "PBE0-D3(BJ)": 2.02}, "r²SCAN+rVV10": {"zero-point_energies_to_add_eV": {"before the top": 0.03, "top": -0.01, "products": 0.04}, "top's_imaginary_wavenumber_with_the_rest_of_the_film_held_per_cm": 465, "bare_film": {"M's_neighbours_Å": "F 1.57, O 1.60, O 1.62, O 1.62", "X's_neighbours_Å": "Si 1.57", "distances_Å": {"M–X": 1.57}, "Bader_charges": {"M": 3.28, "X": -0.84}, "gap_at_Γ_eV": {"r²SCAN+rVV10": 6.42, "PBE0-D3(BJ)": 8.45}}, "before the top": {"distances_Å": {"M–X": 1.58, "M–Y": 5.04, "Y–H": 1.28, "X–H": 2.33}, "Bader_charges": {"M": 3.28, "X": -0.84, "Y": -0.32, "H": 0.34}, "Y's_neighbours_Å": "H 1.28", "gap_at_Γ_eV": {"r²SCAN+rVV10": 6.01, "PBE0-D3(BJ)": 7.83}}, "top": {"distances_Å": {"M–X": 1.84, "M–Y": 2.35, "Y–H": 1.49, "X–H": 1.21}, "Bader_charges": {"M": 3.22, "X": -0.79, "Y": -0.57, "H": 0.58}, "gap_at_Γ_eV": {"r²SCAN+rVV10": 6.19, "PBE0-D3(BJ)": 8.17}}, "products": {"distances_Å": {"M–Y": 2.01}, "Bader_charges": {"M": 3.2, "Y": -0.74}, "Y's_neighbours_Å": "Si 2.01", "gap_at_Γ_eV": {"r²SCAN+rVV10": 6.32, "PBE0-D3(BJ)": 8.2}}, "atoms_about_M_at_the_top_Å": "Si(M) 0.00 0.00 0.00; O -1.49 -0.09 0.59; O 0.97 -1.23 0.43; O 0.74 1.23 0.81; F(X) -0.39 -0.97 -1.51; H(H) -0.39 0.06 -2.16; Cl(Y) -0.10 1.48 -1.82; Si 0.29 2.17 2.05; F 1.62 -0.26 -3.44; O -3.17 -0.36 -2.29; O -1.70 -1.03 -4.35", "rates": {"25 °C": {"log10_prefactor_per_s": 11.9, "log10_rate_once_there_per_s": -20.9, "log10_rate_at_1_bar_per_s": -21.0, "its_range_over_the_methods": [-25.2, -20.1], "free_energy_of_reaction_eV": 0.7}, "400 °C": {"log10_prefactor_per_s": 11.3, "log10_rate_once_there_per_s": -3.3, "log10_rate_at_1_bar_per_s": -6.1, "its_range_over_the_methods": [-8.3, -5.9], "free_energy_of_reaction_eV": 0.71}, "900 °C": {"log10_prefactor_per_s": 11.1, "log10_rate_once_there_per_s": 2.7, "log10_rate_at_1_bar_per_s": -1.1, "its_range_over_the_methods": [-2.4, -1.0], "free_energy_of_reaction_eV": 0.72}}}}, {"cell": 4, "atoms_M_and_X": [3, 38], "chosen_for": "being typical", "outcome": "The path has one saddle. The barrier counts from another minimum of the molecule's, which lies 0.26 eV under the path's start.", "over_the_free_gas_and_the_bare_film_eV": {"before the top": {"r²SCAN+rVV10": -0.44, "r²SCAN": -0.22, "rev-vdW-DF2": -0.41, "PBE0-D3(BJ)": -0.43}, "top": {"r²SCAN+rVV10": 1.57, "r²SCAN": 1.85, "rev-vdW-DF2": 1.53, "PBE0-D3(BJ)": 1.66}, "products": {"r²SCAN+rVV10": 0.66, "r²SCAN": 0.79, "rev-vdW-DF2": 0.59, "PBE0-D3(BJ)": 0.53}}, "barrier_eV": {"r²SCAN+rVV10": 2.01, "r²SCAN": 2.07, "rev-vdW-DF2": 1.94, "PBE0-D3(BJ)": 2.09}, "r²SCAN+rVV10": {"zero-point_energies_to_add_eV": {"before the top": 0.04, "top": 0.01, "products": 0.03}, "top's_imaginary_wavenumber_with_the_rest_of_the_film_held_per_cm": 282, "bare_film": {"M's_neighbours_Å": "F 1.58, O 1.60, O 1.60, O 1.62", "X's_neighbours_Å": "Si 1.58", "distances_Å": {"M–X": 1.58}, "Bader_charges": {"M": 3.28, "X": -0.84}, "gap_at_Γ_eV": {"r²SCAN+rVV10": 6.45, "PBE0-D3(BJ)": 8.46}}, "before the top": {"distances_Å": {"M–X": 1.58, "M–Y": 5.16, "Y–H": 1.29, "X–H": 3.97}, "Bader_charges": {"M": 3.28, "X": -0.84, "Y": -0.32, "H": 0.34}, "Y's_neighbours_Å": "H 1.29", "gap_at_Γ_eV": {"r²SCAN+rVV10": 6.05, "PBE0-D3(BJ)": 7.87}}, "top": {"distances_Å": {"M–X": 1.89, "M–Y": 2.35, "Y–H": 1.61, "X–H": 1.1}, "Bader_charges": {"M": 3.21, "X": -0.79, "Y": -0.63, "H": 0.64}, "gap_at_Γ_eV": {"r²SCAN+rVV10": 6.24, "PBE0-D3(BJ)": 8.17}}, "products": {"distances_Å": {"M–Y": 2.02}, "Bader_charges": {"M": 3.2, "Y": -0.75}, "Y's_neighbours_Å": "Si 2.02", "gap_at_Γ_eV": {"r²SCAN+rVV10": 6.37, "PBE0-D3(BJ)": 8.27}}, "atoms_about_M_at_the_top_Å": "Si(M) 0.00 0.00 0.00; O 1.31 -0.86 -0.40; O -0.09 1.43 -0.76; O 0.29 0.31 1.57; F(X) -1.82 -0.01 0.51; H(H) -2.07 -0.66 -0.34; Cl(Y) -1.20 -1.34 -1.50; Si -0.80 2.85 -0.42; O -2.81 0.03 2.99; O -3.39 -2.00 1.37; Si -2.78 -1.55 2.80", "rates": {"25 °C": {"log10_prefactor_per_s": 12.0, "log10_rate_once_there_per_s": -22.0, "log10_rate_at_1_bar_per_s": -22.1, "its_range_over_the_methods": [-26.1, -21.0], "free_energy_of_reaction_eV": 0.72}, "400 °C": {"log10_prefactor_per_s": 11.5, "log10_rate_once_there_per_s": -3.5, "log10_rate_at_1_bar_per_s": -6.5, "its_range_over_the_methods": [-8.6, -6.2], "free_energy_of_reaction_eV": 0.72}, "900 °C": {"log10_prefactor_per_s": 11.4, "log10_rate_once_there_per_s": 2.7, "log10_rate_at_1_bar_per_s": -1.3, "its_range_over_the_methods": [-2.5, -1.1], "free_energy_of_reaction_eV": 0.72}}}}, {"cell": 5, "atoms_M_and_X": [26, 43], "chosen_for": "low products", "outcome": "The path has one saddle. The barrier counts from another minimum of the molecule's, which lies 0.02 eV under the path's start.", "over_the_free_gas_and_the_bare_film_eV": {"before the top": {"r²SCAN+rVV10": -0.39, "r²SCAN": -0.19, "rev-vdW-DF2": -0.38, "PBE0-D3(BJ)": -0.39}, "top": {"r²SCAN+rVV10": 1.47, "r²SCAN": 1.73, "rev-vdW-DF2": 1.38, "PBE0-D3(BJ)": 1.58}, "products": {"r²SCAN+rVV10": 0.46, "r²SCAN": 0.56, "rev-vdW-DF2": 0.37, "PBE0-D3(BJ)": 0.35}}, "barrier_eV": {"r²SCAN+rVV10": 1.86, "r²SCAN": 1.91, "rev-vdW-DF2": 1.76, "PBE0-D3(BJ)": 1.98}, "r²SCAN+rVV10": {"zero-point_energies_to_add_eV": {"before the top": 0.03, "top": 0.0, "products": 0.03}, "top's_imaginary_wavenumber_with_the_rest_of_the_film_held_per_cm": 378, "bare_film": {"M's_neighbours_Å": "F 1.58, O 1.60, O 1.61, O 1.61", "X's_neighbours_Å": "Si 1.58", "distances_Å": {"M–X": 1.58}, "Bader_charges": {"M": 3.28, "X": -0.84}, "gap_at_Γ_eV": {"r²SCAN+rVV10": 6.46, "PBE0-D3(BJ)": 8.45}}, "before the top": {"distances_Å": {"M–X": 1.59, "M–Y": 4.79, "Y–H": 1.28, "X–H": 2.15}, "Bader_charges": {"M": 3.28, "X": -0.84, "Y": -0.33, "H": 0.34}, "Y's_neighbours_Å": "H 1.28", "gap_at_Γ_eV": {"r²SCAN+rVV10": 6.07, "PBE0-D3(BJ)": 7.86}}, "top": {"distances_Å": {"M–X": 1.85, "M–Y": 2.39, "Y–H": 1.52, "X–H": 1.16}, "Bader_charges": {"M": 3.22, "X": -0.78, "Y": -0.59, "H": 0.59}, "gap_at_Γ_eV": {"r²SCAN+rVV10": 6.36, "PBE0-D3(BJ)": 8.32}}, "products": {"distances_Å": {"M–Y": 2.02}, "Bader_charges": {"M": 3.21, "Y": -0.75}, "Y's_neighbours_Å": "Si 2.02", "gap_at_Γ_eV": {"r²SCAN+rVV10": 6.46, "PBE0-D3(BJ)": 8.42}}, "atoms_about_M_at_the_top_Å": "Si(M) 0.00 0.00 0.00; O 1.04 0.36 -1.17; O -0.63 -1.49 -0.12; O -1.32 0.90 -0.28; F(X) 1.26 -0.75 1.13; H(H) 1.27 0.22 1.78; Cl(Y) 0.50 1.53 1.77; F 2.78 -2.46 -0.58", "rates": {"25 °C": {"log10_prefactor_per_s": 12.1, "log10_rate_once_there_per_s": -19.3, "log10_rate_at_1_bar_per_s": -19.6, "its_range_over_the_methods": [-23.6, -17.9], "free_energy_of_reaction_eV": 0.51}, "400 °C": {"log10_prefactor_per_s": 11.6, "log10_rate_once_there_per_s": -2.4, "log10_rate_at_1_bar_per_s": -5.5, "its_range_over_the_methods": [-7.4, -4.8], "free_energy_of_reaction_eV": 0.51}, "900 °C": {"log10_prefactor_per_s": 11.4, "log10_rate_once_there_per_s": 3.4, "log10_rate_at_1_bar_per_s": -0.7, "its_range_over_the_methods": [-1.8, -0.3], "free_energy_of_reaction_eV": 0.51}}}}, {"cell": 5, "atoms_M_and_X": [34, 41], "chosen_for": "a low top", "outcome": "The path has one saddle.", "over_the_free_gas_and_the_bare_film_eV": {"before the top": {"r²SCAN+rVV10": -0.41, "r²SCAN": -0.17, "rev-vdW-DF2": -0.34, "PBE0-D3(BJ)": -0.35}, "top": {"r²SCAN+rVV10": 1.44, "r²SCAN": 1.66, "rev-vdW-DF2": 1.35, "PBE0-D3(BJ)": 1.52}, "products": {"r²SCAN+rVV10": 0.47, "r²SCAN": 0.57, "rev-vdW-DF2": 0.41, "PBE0-D3(BJ)": 0.36}}, "barrier_eV": {"r²SCAN+rVV10": 1.84, "r²SCAN": 1.83, "rev-vdW-DF2": 1.69, "PBE0-D3(BJ)": 1.87}, "r²SCAN+rVV10": {"zero-point_energies_to_add_eV": {"before the top": 0.05, "top": 0.0, "products": 0.03}, "top's_imaginary_wavenumber_with_the_rest_of_the_film_held_per_cm": 361, "bare_film": {"M's_neighbours_Å": "F 1.58, O 1.61, O 1.61, O 1.61", "X's_neighbours_Å": "Si 1.58", "distances_Å": {"M–X": 1.58}, "Bader_charges": {"M": 3.28, "X": -0.84}, "gap_at_Γ_eV": {"r²SCAN+rVV10": 6.46, "PBE0-D3(BJ)": 8.45}}, "before the top": {"distances_Å": {"M–X": 1.58, "M–Y": 3.58, "Y–H": 1.29, "X–H": 2.71}, "Bader_charges": {"M": 3.28, "X": -0.84, "Y": -0.32, "H": 0.34}, "Y's_neighbours_Å": "H 1.29", "gap_at_Γ_eV": {"r²SCAN+rVV10": 6.23, "PBE0-D3(BJ)": 8.03}}, "top": {"distances_Å": {"M–X": 1.86, "M–Y": 2.38, "Y–H": 1.58, "X–H": 1.12}, "Bader_charges": {"M": 3.21, "X": -0.78, "Y": -0.62, "H": 0.62}, "gap_at_Γ_eV": {"r²SCAN+rVV10": 6.35, "PBE0-D3(BJ)": 8.24}}, "products": {"distances_Å": {"M–Y": 2.01}, "Bader_charges": {"M": 3.2, "Y": -0.75}, "Y's_neighbours_Å": "Si 2.01", "gap_at_Γ_eV": {"r²SCAN+rVV10": 6.46, "PBE0-D3(BJ)": 8.35}}, "atoms_about_M_at_the_top_Å": "Si(M) 0.00 0.00 0.00; O 1.09 -1.17 0.23; O 0.66 1.49 0.07; O -0.93 0.10 1.34; F(X) 0.19 0.07 -1.85; H(H) -0.69 -0.62 -1.97; Cl(Y) -1.76 -1.25 -1.00; Si -2.11 1.12 1.71; Si 2.44 -1.31 1.08; O 2.25 2.15 -1.88", "rates": {"25 °C": {"log10_prefactor_per_s": 12.7, "log10_rate_once_there_per_s": -18.4, "log10_rate_at_1_bar_per_s": -19.0, "its_range_over_the_methods": [-22.6, -17.4], "free_energy_of_reaction_eV": 0.52}, "400 °C": {"log10_prefactor_per_s": 12.2, "log10_rate_once_there_per_s": -1.6, "log10_rate_at_1_bar_per_s": -5.3, "its_range_over_the_methods": [-7.0, -4.7], "free_energy_of_reaction_eV": 0.52}, "900 °C": {"log10_prefactor_per_s": 12.0, "log10_rate_once_there_per_s": 4.1, "log10_rate_at_1_bar_per_s": -0.5, "its_range_over_the_methods": [-1.5, -0.2], "free_energy_of_reaction_eV": 0.52}}}}], "run_times": ["r²SCAN+rVV10 relaxation of the film alone, in VASP, 5 runs (112 atoms): 262 to 528 s each on 16 vCPUs (AMD EPYC).", "a search for the reaction's paths with the learned potential PET-MAD and D3(BJ), 5 runs (114 atoms): 826 to 1,608 s each on 8 vCPUs (AMD EPYC, Intel Xeon).", "r²SCAN+rVV10 search for the saddle and its two sides, in VASP, with the learned potential PET-MAD choosing the steps, 6 runs (114 atoms): 2,009 to 3,750 s each on 16 vCPUs (AMD EPYC, Intel Xeon).", "r²SCAN+rVV10 relaxation of the products, in VASP, with the learned potential PET-MAD choosing the steps, 12 runs (112 atoms): 142 to 443 s each on 16 vCPUs (AMD EPYC, Intel Xeon).", "single points in r²SCAN+rVV10, then rev-vdW-DF2, then r²SCAN, then PBE0-D3(BJ), in VASP, 24 runs (2 to 114 atoms): 176 to 3,555 s each on 16 vCPUs (AMD EPYC, Intel Xeon).", "r²SCAN+rVV10 vibrations of the reacting atoms, by finite differences, in VASP, 24 runs (112 to 114 atoms): 656 to 2,132 s each on 16 vCPUs (AMD EPYC, Intel Xeon).", "r²SCAN+rVV10 single points with no spin, opposed spins and as a triplet, in VASP, 12 runs (112 to 114 atoms): 586 to 1,178 s each on 16 vCPUs (AMD EPYC, Intel Xeon).", "r²SCAN+rVV10 relaxation of the film once the gas is taken out, in VASP, with the learned potential PET-MAD choosing the steps, 6 runs (112 atoms): 229 to 420 s each on 16 vCPUs (AMD EPYC, Intel Xeon).", "r²SCAN+rVV10 relaxation and vibrations of the free gas, in VASP, 2 runs (2 atoms): 303 to 341 s each on 16 vCPUs (Intel Xeon)."]}